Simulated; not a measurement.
{"formula": "Ag2AuBr6", "space_group": "P2_1/c", "property": "Mössbauer parameters", "of": {"nucleus": "197Au"}, "method": {"name": "r²SCAN+rVV10", "program": "dft", "known_error": "Those of linear gold(I) were 11 to 38% too small, and those of square-planar gold(III) up to 1.9 mm/s off, most of all where the measured one is near zero."}, "notes": ["Spin–orbit coupling is left out, which can move the gradients at and beside Au. In our tests it moved some heavy elements' by next to nothing, and Bi's in Bi₂Se₃ by over half."], "caution": "The crystal's structure or ground state is in some doubt; see the notes after the results.", "structure": {"cell": {"a": 6.479, "b": 6.881, "c": 12.5, "beta": 115.49}, "sites": [["Ag", "4e", 0.3425, 0.1435, 0.8301], ["Au", "2a", 0, 0, 0], ["Br", "4e", 0.1067, 0.1958, 0.4335], ["Br", "4e", 0.2148, 0.6868, 0.4116], ["Br", "4e", 0.4396, 0.0161, 0.2759]], "relaxed_in": "r²SCAN+rVV10", "starting_structure": "a calculated one from the Alexandria database"}, "values": {"sites": {"Au": {"isomer_shift_mm_per_s": null, "quadrupole_splitting_mm_per_s": -0.59, "Vzz_1e21_V_per_m2": -5.36, "asymmetry": 0.47, "Vzz_axis": "at 88° to its shortest bond (to Br)"}}}, "ground_state": {"method": "r²SCAN+rVV10", "program": "dft", "energy_above_hull_meV_per_atom": 24, "magnetic_order": "none"}, "notes_on_the_results": {"notes": ["The parameters are for atoms at rest. Velocities are for the γ ray of 77.3 keV. The splitting has the sign of eQVzz, for the ground level's tabulated quadrupole moment Q of +547 mb (Stone, IAEA, INDC(NDS)-0833, 2021).", "At Au the isomer shift comes out as −0.02 mm/s.", "By Löwdin's projections in the DFT code, Au's d orbitals hold 9.39 electrons, and dxy + dx²−y² − (dxz + dyz)/2 − dz² is −0.50, with z along the axis of Vzz. These counts move charge from anions to cations, so they compare only between sites with like neighbours, and to about 0.03 electron. A positive imbalance makes Vzz more positive, but uneven p orbitals, which aren't counted, often outweigh it.", "The isomer shift is against a source in Pt, from the density at the nucleus by a straight line that is fitted to the measured shifts of 12 sites. It misses those by nearly a fifth of their range, so the shift isn't given as a value.", "The remaining notes are on the crystal's structure and ground state.", "In our runs, under 1% of the halogen-rich crystals that began from a measured structure were metals without moments. So the real crystal may distort, split its valences or take moments, and have a gap, though HSE06 seldom opened one in such a metal's own structure."]}, "run_times": {"this_property": ["r²SCAN+rVV10 single point with electric field gradients (18 atoms, 400 k-points): 63 s on 16 vCPUs (Intel Xeon).", "r²SCAN+rVV10 single point with electric field gradients on a coarser k-mesh as a check (18 atoms, 180 k-points): 2.1 min on 4 vCPUs (Intel Xeon).", "r²SCAN+rVV10 single point (18 atoms, 180 k-points): 34 s on 16 vCPUs (Intel Xeon).", "Together these used 34 vCPU-minutes."]}}